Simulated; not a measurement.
{"formula": "TiNb3Mn4", "space_group": "P4/mmm", "property": "electric field gradients and quadrupole couplings", "method": {"name": "r²SCAN", "program": "dft", "known_error": "In our tests on 74 crystals, 83 quadrupole couplings of various elements lay typically 10% from the measured ones, and within 25% four times in five, though small ones can be far off."}, "notes": ["The gradients are for atoms at rest. Vzz is the tensor's principal value of largest size. A coupling is the size of eQVzz/h, for the isotope's tabulated quadrupole moment Q (Stone, IAEA, INDC(NDS)-0833, 2021). A site's number counts its element's sites in the structure's order."], "caution": "Some of these results are doubtful; see the notes after them.", "values": {"sites": {"Ti": {"Vzz_1e21_V_per_m2": -0.44, "asymmetry": 0.0, "isotope": "49Ti", "quadrupole_coupling_size_MHz": 2.63, "highest_NQR_line_MHz": 0.563}, "Nb1": {"Vzz_1e21_V_per_m2": 0.32, "asymmetry": 0.0, "Vzz_axis": "along c", "isotope": "93Nb", "quadrupole_coupling_size_MHz": 2.48, "highest_NQR_line_MHz": 0.413}, "Nb2": {"Vzz_1e21_V_per_m2": 0.47, "asymmetry": 0.0, "Vzz_axis": "along c", "isotope": "93Nb", "quadrupole_coupling_size_MHz": 3.62, "highest_NQR_line_MHz": 0.603}, "Mn1": {"Vzz_1e21_V_per_m2": -0.23, "asymmetry": 0.0, "isotope": "55Mn", "quadrupole_coupling_size_MHz": 1.82, "highest_NQR_line_MHz": 0.546}, "Mn2": {"Vzz_1e21_V_per_m2": 0.02}}}, "structure": {"cell": {"a": 3.033, "c": 12.101}, "sites": [["Ti", "1a", 0, 0, 0], ["Nb", "1b", 0, 0, 0.5], ["Nb", "2g", 0, 0, 0.2455], ["Mn", "2h", 0.5, 0.5, 0.1243], ["Mn", "2h", 0.5, 0.5, 0.3748]], "relaxed_in": "r²SCAN", "starting_structure": "a calculated one from the Alexandria database"}, "ground_state": {"method": "r²SCAN", "program": "dft", "energy_above_hull_meV_per_atom": 57, "magnetic_order": "none"}, "notes_on_the_results": {"notes": ["At Nb1, a coarser mesh of k-points changes the gradient by 12%.", "By Löwdin's projections, Nb1's d orbitals hold 4.39 electrons, and dxy + dx²−y² − (dxz + dyz)/2 − dz² is 0.00, with z along the axis of Vzz; Nb2's d orbitals hold 4.41 electrons, and dxy + dx²−y² − (dxz + dyz)/2 − dz² is +0.01, with z along the axis of Vzz. These counts move charge from anions to cations, so they compare only between sites with like neighbours, and to about 0.03 electron. A positive imbalance makes Vzz more positive, but uneven p orbitals, which aren't counted, often outweigh it.", "At Ti, Mn1 and Mn2, a coarser mesh of k-points may change the gradient by up to a quarter, or by 0.04 × 10²¹ V/m² where it is small.", "At Mn2 the asymmetry comes out as 0.00, and 55Mn's coupling and highest NQR line as 0.193 and 0.058 MHz. Only Vzz is given as a value, and it shows only that the gradient is near zero, since in a metal so small a one may be mostly the k-mesh's noise."]}, "run_times": {"this_property": ["r²SCAN single point with electric field gradients (8 atoms, 3,610 k-points): 18 s on 16 vCPUs (AMD EPYC).", "r²SCAN single point with electric field gradients (8 atoms, 1,734 k-points): 30 s on 4 vCPUs (AMD EPYC).", "r²SCAN single point (8 atoms, 768 k-points): 24 s on 4 vCPUs (AMD EPYC).", "Together these used 8.4 vCPU-minutes."]}}